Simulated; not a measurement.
{"material": "amorphous Zn₇₅Sn₁₆Zr₉ oxide", "family": "amorphous oxide semiconductors", "design": {"base": "Zn", "second": "Sn", "second_percent": 16, "third": "Zr", "third_percent": 9, "fourth": null, "fourth_percent": 0}, "nominal_atomic_percent": {"O": 55.56, "Sn": 7.11, "Zn": 33.33, "Zr": 4.0}, "method": "One cell of this glass, which learned potentials quenched from the melt and DFT then relaxed. One cell's values scatter about the glass's. Springs kept the hot anions from pairing. So fast a quench leaves more disorder than a real glass has, and the composition may really crystallise or unmix. VASP then calculated the cells in r²SCAN+rVV10 at one k-point, without spin. A cell counts as relaxed if no force is over 0.15 eV/Å. A learned potential proposes how the ions follow a strain or a field, and directions in which it slides are pinned. That can leave one cell's modulus a fifth too high. The moduli are Voigt's averages, an upper bound. Neighbours are counted within 1.32 times the cation's usual distance to its three nearest anions, and their means are over the cations. The mean bond length averages each kind of bond's median. The formation energy is from the elements' crystals and molecules, whose runs had their own cutoff and k-meshes, with no correction. The electrons' responses are plain r²SCAN's. ε∞ is from our DFT code, by perturbation theory on a 3×3×3 mesh, with the cells as VASP had relaxed them. The ions' part of κ is VASP's, with Born charges from a finite field at one k-point. The spectrum is VASP's, of independent electrons on a 3×3×3 mesh, with the empty bands raised by HSE06's shift. Tauc's line is fitted where α is 30,000 to 200,000 per cm, and no gap is given where it ends well below the cells' lowest transitions. The index is at 633 nm, from our DFT code's ε∞, with that spectrum's dispersion.", "check_against_measurements": {"summary": "Against measurements on dense films and bulk glasses of oxides and oxynitrides, this method's mean error, and its root-mean-square error in a change, were: density 1% low and 5% (45 cases); Young's modulus 18% low and 21% (29 cases); index 1% high and 3% (34 cases); dielectric constant κ 3% low and 37% (76 cases); Tauc gap 13% low and 23% (31 cases, and 1 with no value). Over amorphous materials of all sorts, they were 1% high and 2% for 50 bond lengths, and 1% high and 13% for 53 coordination numbers. No formation energy or thermal conductivity was compared. Those cases had ε∞ from VASP's finite field at one k-point, so the index and κ with our DFT code's ε∞ haven't been compared with measurements.", "properties": {"density": {"bar": "met", "least_change_taken_as_resolved": "12%"}, "Young's modulus": {"bar": "missed, with an error in a change of 21% (23% among films), against a bar of 11% and 64% for predicting no change", "least_change_taken_as_resolved": "26%"}, "refractive index": {"bar": "missed, with an error in a change of 4.1% among films, against a bar of 3.5% and 19% for predicting no change", "least_change_taken_as_resolved": "7%"}, "dielectric constant κ": {"bar": "missed, with an error in a change of 37% (45% among films), against a bar of 15% and 90% for predicting no change", "least_change_taken_as_resolved": "57%"}, "mean bond length": {"bar": "missed, with an error in a change of 2.7% among films, against a bar of 2% and 22% for predicting no change", "least_change_taken_as_resolved": "4%"}, "mean coordination number": {"bar": "missed, with an error in a change of 13% (15% among films), against a bar of 10% and 69% for predicting no change", "least_change_taken_as_resolved": "17%"}}}, "atoms_in_the_cell": {"O": 55, "Sn": 7, "Zn": 33, "Zr": 4}, "density_g_per_cm3": 5.91, "youngs_modulus_gpa": 111.651, "mean_coordination": 4.682, "mean_bond_length_angstrom": 2.02, "formation_energy_ev_per_atom": -1.841, "static_dielectric_constant": 14.508, "refractive_index": 2.114, "bulk_modulus_gpa": 119.47, "shear_modulus_gpa": 41.529, "electronic_dielectric_constant": 4.275, "hse06_gap_between_levels_at_gamma_ev": 2.818, "failures": [], "structure_from_the_learned_potential": {"cubic_cell_side_angstrom": 10.648, "positions_angstrom": {"O": [[6.232, 5.699, 10.537], [8.253, 7.387, 9.576], [9.413, 3.461, 3.779], [8.339, 2.532, 6.577], [7.928, 5.378, 5.425], [0.225, 7.053, 0.624], [8.142, 8.547, 4.588], [6.017, 7.822, 1.878], [2.64, 4.319, 4.468], [8.398, 2.143, 9.373], [7.682, 9.989, 7.334], [2.097, 9.815, 8.561], [0.224, 6.248, 4.347], [8.761, 6.371, 2.642], [10.054, 8.573, 7.333], [5.486, 2.987, 0.405], [0.482, 8.836, 3.034], [2.645, 2.364, 1.606], [3.781, 9.91, 3.097], [0.301, 3.859, 6.43], [4.895, 10.091, 5.65], [10.163, 0.392, 5.527], [1.961, 9.576, 5.684], [0.026, 1.842, 0.309], [8.678, 5.045, 0.375], [2.834, 4.858, 0.082], [3.135, 7.89, 0.411], [4.485, 4.899, 2.595], [1.54, 10.338, 0.978], [8.586, 8.908, 1.475], [2.939, 1.895, 6.438], [1.173, 6.669, 8.531], [5.172, 7.263, 4.823], [0.325, 1.295, 8.058], [9.457, 0.73, 2.624], [7.595, 10.294, 9.933], [7.928, 2.687, 1.247], [8.515, 4.624, 8.292], [2.932, 7.427, 3.394], [0.686, 4.347, 1.78], [2.829, 7.234, 6.24], [6.793, 0.288, 1.756], [6.12, 6.183, 7.228], [5.443, 0.956, 8.064], [3.399, 4.562, 7.598], [5.261, 8.609, 8.798], [1.478, 1.428, 3.902], [0.357, 4.193, 9.194], [2.763, 1.983, 9.373], [4.907, 2.105, 3.515], [6.056, 3.57, 8.487], [5.48, 3.254, 5.95], [4.36, 10.523, 0.26], [7.312, 0.76, 4.494], [10.087, 10.049, 10.089]], "Sn": [[7.261, 3.804, 10.147], [3.663, 8.719, 4.878], [1.913, 6.542, 10.361], [9.839, 2.977, 8.016], [8.835, 9.139, 8.81], [7.028, 4.33, 6.858], [1.162, 0.542, 9.777]], "Zn": [[10.528, 9.002, 1.162], [9.029, 9.562, 5.97], [5.541, 1.198, 5.121], [2.096, 6.177, 4.692], [5.284, 9.642, 1.777], [5.786, 10.506, 9.696], [9.706, 7.741, 3.845], [1.737, 0.446, 6.883], [9.68, 5.807, 9.463], [6.197, 2.13, 2.097], [1.649, 2.862, 5.282], [7.777, 9.873, 3.125], [6.232, 6.925, 9.016], [2.402, 8.846, 2.055], [4.777, 6.761, 2.924], [7.01, 7.055, 5.244], [4.272, 6.127, 6.8], [1.362, 8.271, 7.289], [0.787, 10.244, 4.268], [5.705, 9.631, 7.239], [2.531, 4.134, 2.489], [3.551, 9.158, 9.662], [7.358, 1.301, 7.851], [0.815, 1.332, 2.05], [1.525, 4.878, 7.699], [9.334, 3.949, 1.913], [4.585, 3.893, 4.316], [9.752, 4.862, 5.073], [3.932, 1.779, 0.298], [1.332, 3.436, 0.094], [4.684, 4.804, 0.659], [3.274, 1.162, 3.127], [0.097, 6.066, 2.344]], "Zr": [[9.033, 1.656, 4.483], [7.756, 7.069, 1.106], [8.639, 0.785, 0.648], [4.112, 2.663, 7.843]]}}, "structure_relaxed_by_dft": {"cubic_cell_side_angstrom": 10.595, "positions_angstrom": {"O": [[6.227, 5.67, 10.49], [8.15, 7.38, 9.53], [9.63, 3.444, 3.662], [8.349, 2.515, 6.538], [7.896, 5.267, 5.292], [0.058, 7.119, 0.585], [8.033, 8.492, 4.588], [5.966, 7.772, 1.851], [2.675, 4.306, 4.445], [8.361, 2.151, 9.341], [7.628, 9.949, 7.311], [2.058, 9.726, 8.568], [0.194, 6.225, 4.332], [8.655, 6.212, 2.643], [9.976, 8.511, 7.337], [5.429, 2.922, 0.323], [0.44, 8.762, 3.055], [2.591, 2.405, 1.586], [3.731, 9.826, 3.096], [0.351, 3.826, 6.414], [4.938, 9.968, 5.573], [10.071, 0.364, 5.473], [1.956, 9.537, 5.675], [0.028, 1.892, 0.326], [8.689, 5.044, 0.323], [3.048, 4.801, 10.088], [3.028, 7.722, 0.484], [4.606, 4.83, 2.539], [1.506, 10.313, 1.034], [8.501, 8.843, 1.55], [3.017, 1.833, 6.406], [1.034, 6.585, 8.625], [5.093, 7.115, 4.842], [0.322, 1.239, 8.017], [9.382, 0.744, 2.603], [7.517, 10.272, 9.918], [7.812, 2.758, 1.293], [8.531, 4.624, 8.225], [2.898, 7.349, 3.406], [1.293, 4.936, 1.452], [2.77, 7.197, 6.281], [6.722, 0.317, 1.739], [6.175, 6.177, 7.154], [5.406, 0.953, 8.01], [3.424, 4.504, 7.298], [5.182, 8.548, 8.77], [1.445, 1.436, 3.905], [0.421, 4.106, 9.17], [2.734, 1.942, 9.336], [4.816, 2.079, 3.505], [6.049, 3.578, 8.423], [5.53, 3.194, 5.906], [4.269, 10.398, 0.274], [7.278, 0.833, 4.436], [9.983, 10.064, 10.082]], "Sn": [[7.243, 3.82, 10.078], [3.616, 8.647, 4.875], [1.796, 6.303, 10.505], [9.845, 2.96, 7.997], [8.765, 9.123, 8.8], [7.045, 4.3, 6.803], [1.138, 0.53, 9.767]], "Zn": [[10.44, 9.004, 1.184], [8.966, 9.487, 5.958], [5.491, 1.186, 5.119], [2.053, 6.129, 4.728], [5.246, 9.588, 1.79], [5.698, 10.453, 9.658], [9.597, 7.694, 3.863], [1.802, 0.416, 6.908], [9.7, 5.88, 9.347], [6.075, 2.147, 2.078], [1.721, 2.848, 5.305], [7.707, 9.869, 3.136], [6.181, 6.886, 8.955], [2.344, 8.76, 2.054], [4.728, 6.711, 2.878], [6.963, 6.986, 5.255], [4.317, 6.093, 6.628], [1.325, 8.174, 7.35], [0.792, 10.179, 4.261], [5.657, 9.564, 7.218], [2.697, 4.132, 2.511], [3.468, 8.962, 9.676], [7.321, 1.301, 7.809], [0.732, 1.385, 2.08], [1.62, 4.884, 7.757], [8.887, 4.191, 2.096], [4.625, 3.877, 4.328], [9.764, 4.798, 5.1], [3.899, 1.704, 0.326], [1.517, 3.369, 0.028], [4.625, 4.76, 0.561], [3.208, 1.116, 3.116], [0.073, 6.084, 2.334]], "Zr": [[9.018, 1.695, 4.481], [7.711, 7.044, 1.069], [8.558, 0.86, 0.655], [4.107, 2.679, 7.851]]}}, "run_times": ["r²SCAN response to a field in our DFT code, 4 runs (99 atoms): 26 to 30 s each on one H100."]}